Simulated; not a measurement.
{"formula": "BaIn6", "space_group": "P4/nbm", "property": "vacancy", "of": {"defect": "Ba vacancy", "charge": 0}, "method": {"name": "r²SCAN supercell, relaxed in a fixed cell", "program": "dft", "known_error": "In 25 pure metals the vacancy's energy was 0.3 eV from the measured one on average and up to 1.1 eV off; no alloy or metallic compound was checked, and of magnetic compounds only two oxides, whose O vacancies were 0.3 and 0.9 eV too high."}, "values": {"formation_energy_with_its_atom_put_in_its_element_eV": null, "element_as": null, "change_of_net_moment_muB": null}, "structure": {"origin_choice": 2, "cell": {"a": 6.86, "c": 8.886}, "sites": [["Ba", "2c", 0.75, 0.25, 0], ["In", "4g", 0.25, 0.25, 0.1642], ["In", "8m", 0.0528, 0.9472, 0.3501]], "relaxed_in": "r²SCAN", "starting_structure": "a calculated one from the Alexandria database"}, "ground_state": {"method": "r²SCAN", "program": "dft", "energy_above_hull_meV_per_atom": 36, "magnetic_order": "none"}, "notes_on_the_results": {"notes": ["Its energy isn't settled. Of the 35 atoms over 6.1 Å away, it moves 16 by more than the 0.5 Å that is allowed. The largest such move is In's 0.84 Å, so the supercell may be too small for it, or the crystal unstable. The crystal itself has a lower form, into which the defect lets it relax. With the atom put back, the supercell of 56 atoms relaxes to 5 meV per atom under the crystal, or 0.26 eV in all. There In has moved furthest, by 0.80 Å, and to within 0.1 Å the space group is P-4m2. In a metal, so small a gain may come from the sampling of k-points. In a supercell of 56 atoms that repeats every 13.2 Å, the calculation gave 2.84 eV for the vacancy, against bcc Ba (space group Im-3m). The vacancy is set against the supercell relaxed without it, which lies 0.26 eV under the undistorted crystal. A lone vacancy's energy in this crystal may be very different, so nothing here counts as a value. A learned potential (PET-OMat) gave DFT its first guess."]}, "run_times": {"this_property": ["The learned potential PET-OMat, relaxations of a supercell with a vacancy (55 atoms, 1 defect position): 80 s on 16 vCPUs (AMD EPYC).", "r²SCAN relaxation in a fixed cell, 3 runs (2×2×2 k-mesh): from 23 s (56 atoms, 6 steps) to 66 s (55 atoms, 9 steps) on 16 vCPUs, summing to 2.5 min.", "r²SCAN single point, 3 runs: from 17 s (14 atoms, 500 k-points) to 1.8 min (55 atoms, 5×5×5 k-mesh) on 16 vCPUs, summing to 3.5 min.", "r²SCAN single point, 2 runs: 13 s (14 atoms, 32 k-points) and 1.9 min (55 atoms, 2×2×2 k-mesh) on 4 vCPUs (Intel Xeon).", "Together these used 2.1 vCPU-hours.", "Its runs, timed or not, include those on the perfect crystal, but not any shared ones behind its element's energy."]}}